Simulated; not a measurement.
{"formula": "NaMgAs", "space_group": "P4/nmm", "property": "spin–orbit splittings at the band edges", "method": {"name": "r²SCAN with spin–orbit coupling", "program": "dft", "known_error": "In our tests on 11 semiconductors with no atom heavier than tellurium, r²SCAN's split-off energies were typically 5% under the measured ones (in Carrier and Wei, arXiv:cond-mat/0403409), while its gaps are usually too narrow, and its spin splittings have had only one test against measurement (Sakano et al., arXiv:1205.3005)."}, "notes": ["The bands, and so the gap, were made self-consistent with spin–orbit coupling, with no atom moved.", "The crystal has an inversion, which with time reversal keeps every level twofold, so no band's spins are split.", "The remaining notes are on the crystal's structure and ground state.", "The gap in r²SCAN is typically 20 to 30% too narrow, by our tests."], "caution": "Some of these results are doubtful; see the notes after them.", "structure": {"origin_choice": 2, "cell": {"a": 4.393, "c": 7.111}, "sites": [["Na", "2c", 0.25, 0.25, 0.3674], ["Mg", "2a", 0.75, 0.25, 0], ["As", "2c", 0.25, 0.25, 0.7843]], "relaxed_in": "r²SCAN", "starting_structure": "a measured one from the Crystallography Open Database"}, "values": {"r²SCAN_gap_without_the_coupling_eV": 1.7, "r²SCAN_gap_with_the_coupling_eV": 1.61, "valence_top_at": "Γ", "conduction_bottom_at": "Γ", "valence_spin_splitting_meV": 0, "valence_spin_splitting_coefficient_α_eV_Å": 0, "conduction_spin_splitting_meV": 0, "conduction_spin_splitting_coefficient_α_eV_Å": 0}, "ground_state": {"method": "r²SCAN", "program": "dft", "energy_above_hull_meV_per_atom": 0, "magnetic_order": "none"}, "notes_on_the_results": {"notes": ["Without the coupling, the valence edge at Γ has three levels within 459 meV. With it, the second pair of levels there lies 143 meV lower than the first, and the third 577 meV lower. The closest fit to one threefold level has a split-off energy of 254 meV. That doesn't count as a value, since levels so far apart may be unrelated, and fit by chance.", "Without the coupling, the conduction edge isn't a threefold level that lies clear of the other bands, so it gets no split-off energy."]}, "run_times": {"this_property": ["r²SCAN+SOC single point with band energies (6 atoms, 64 k-points, with a search for the band edges over many further k-points): 6 s on 16 vCPUs (AMD EPYC)."]}}